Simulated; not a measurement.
{"formula": "As2Te5", "space_group": "C2/m", "property": "optical response and colour of a metal", "method": {"name": "r²SCAN+rVV10", "program": "dft", "known_error": "In our tests on 21 metals, its reflectance near 633 nm missed the measured one by 4 percentage points in the median, but by 19 to 28 in copper, TiN and AuAl₂, and in an earlier test by 38 in VN."}, "notes": ["The spectrum is that of independent particles, without local fields or spin–orbit coupling. The free electrons' damping isn't calculated, but taken as 0.1 eV. The transitions between bands are smeared by 0.1 eV, and their lifetimes, which would smooth peaks and dips, are left out.", "A reflectance is a flat surface's at normal incidence, and the colour is that of its mirror reflection in daylight. They and ε are means over polarisations. The film is free-standing and has that mean ε, and the sunlight is AM1.5G. The sphere is far smaller than the wavelength, and a value for a range is a mean over photon energy.", "Local fields would change ε most for light polarised perpendicular to its chains."], "caution": "The crystal's structure or ground state is in some doubt; see the notes after the results.", "structure": {"cell": {"a": 14.142, "b": 4.037, "c": 8.481, "beta": 115.83}, "sites": [["As", "4i", 0.2816, 0, 0.1531], ["Te", "2a", 0, 0, 0], ["Te", "4i", 0.2174, 0, 0.6366], ["Te", "4i", 0.5132, 0, 0.7489]], "relaxed_in": "r²SCAN+rVV10", "starting_structure": "a calculated one from the Open Quantum Materials Database"}, "values": {"unscreened_plasma_energy_of_free_electrons_eV": null, "polarisation_of_plasmon_and_onset": "none, as they are those of the mean ε", "lowest_plasmon_eV": null, "interband_onset_eV": null, "reflectance_percent": {"450 nm": 60, "550 nm": 54, "633 nm": 51, "650 nm": 51}, "permittivity_at_633_nm": {"ε1": 13, "ε2": 24}, "interband_ε2": {"0.5 eV": 16, "0.75 eV": 21, "1 eV": 21, "1.25 eV": 24, "1.5 eV": 24, "2 eV": 24, "3 eV": 24, "5 eV": 4.3}, "colour_CIELAB": {"L*": 79, "a*": -1, "b*": -5, "C*": 5}, "sunlight_absorbed_by_an_opaque_piece_percent": 47, "daylight_through_a_10_nm_film_percent": 16, "width_of_hyperbolic_range_eV": 0.0, "absorption_of_a_small_sphere_in_water_um2_per_um3": {"400 to 700 nm": 7.9, "700 to 1350 nm": 2.4}, "mean_interband_ε2_from_800_to_2500_nm": 22}, "ground_state": {"method": "r²SCAN+rVV10", "program": "dft", "energy_above_hull_meV_per_atom": 46, "magnetic_order": "none"}, "notes_on_the_results": {"notes": ["In this method it is a semimetal, whose few free carriers depend on how the Fermi level is smeared. Their plasma energy comes out about 0.7 eV (1.0 at 14° from c, 0.7 along b and 0.4 at 40° from a), which is too rough to count as a value, and the plasmon gets none either.", "Up to 8 eV, the mean ε₂ of the transitions between bands has a local peak of 31 at 2.6 eV. It is already over 1 at 0.3 eV, the lowest energy that is looked at, so no onset is given.", "At 633 nm, by axis, ε is 8.9 + 36i along b, 12 + 24i nearly perpendicular to the ab plane and 18 + 13i at 6° from a. Depending on the polarisation, the reflectance runs from 39 to 60%, a contrast of 21 points.", "The absorption of a small sphere of it in water has no strong, clear peak between 0.5 and 5 eV, but rises to 112 μm² per μm³ by 5 eV. The sphere's plasmon needs ε₁ near −3.5 and a small ε₂.", "From 4.63 eV to 7.92 eV, ε₁ is negative for one polarisation and positive for another, and that is the widest of several such stretches. But to count as hyperbolic it has to be larger in size than ε₂ in both, and no such range is 0.05 eV wide. Within that stretch it comes nearest at 6.84 eV, where ε is −1.3 + 2.9i at 15° from c and 1.9 + 5.0i at 41° from a.", "The remaining notes are on the crystal's structure and ground state.", "The crystal's relaxation moved far from the starting structure.", "The ground state's bands, in r²SCAN+rVV10, touch or overlap only slightly, and that functional can close a real gap."]}, "run_times": {"this_property": ["r²SCAN+rVV10 single point with independent-particle optics (7 atoms, 300 k-points, 59 empty bands): 6.6 min on 16 vCPUs (AMD EPYC)."]}}